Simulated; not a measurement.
{"formula": "BiNbO4", "space_group": "C2/c", "property": "effective masses", "method": {"name": "r²SCAN without spin–orbit coupling or phonons, as the bare bands' conductivity masses, averaged over each edge's carriers at 300 K", "program": "The DFT code and BoltzTraP2 26.3.1", "known_error": "In our tests against HSE06 with spin–orbit coupling, r²SCAN's mean masses were 8% off for the electrons of 12 semiconductors and 13% off for the holes of nine, which were mostly too light."}, "notes": ["A carrier's mass is the harmonic mean over directions.", "The distance to the next band is the least at one k-point, among the states within 0.1 eV of the edge.", "Spin–orbit coupling on its heavy atoms can change the masses markedly.", "Coordinates of k are in the reciprocal axes of the conventional cell."], "caution": "Some of these results are doubtful; see the notes after them.", "values": {"electron_mass_mₑ": 0.63, "electron_masses_by_direction_mₑ": {"along c": 0.35, "along b": 0.54, "normal to the bc plane": 24}, "electron_density_of_states_mass_mₑ": 1.3, "effective_density_of_conduction_states_at_300_K_per_cm3": 3.6e+19, "conduction_bottom_at": "zone-boundary point k = (1, 0, 0)", "distance_to_the_next_conduction_band_eV": 0.45, "hole_mass_mₑ": 2.8, "hole_masses_by_direction_mₑ": {"at 7° from c": 1.4, "along b": 4.0, "at 7° from the normal to the bc plane": 9.8}, "hole_density_of_states_mass_mₑ": 6.2, "effective_density_of_valence_states_at_300_K_per_cm3": 3.9e+20, "valence_top_at": "near k = (0, 0.12, 0)", "distance_to_the_next_valence_band_eV": 0.08}, "structure": {"cell": {"a": 12.155, "b": 4.968, "c": 5.635, "beta": 100.46}, "sites": [["Bi", "4e", 0, 0.2198, 0.25], ["Nb", "4c", 0.25, 0.25, 0], ["O", "8f", 0.0967, 0.0898, 0.9519], ["O", "8f", 0.1979, 0.5178, 0.7391]], "relaxed_in": "r²SCAN", "starting_structure": "a calculated one from the Open Quantum Materials Database"}, "ground_state": {"method": "r²SCAN", "program": "dft", "energy_above_hull_meV_per_atom": 21, "magnetic_order": "none"}, "notes_on_the_results": {"notes": ["The valence band comes within 0.02 eV of its top at the zone-boundary point k = (1, 0, 0) too.", "HSE06 puts the valence top at Γ, so the holes' masses may differ from these.", "The remaining notes are on the crystal's structure and ground state.", "The crystal's relaxation moved far from the starting structure.", "The crystal lies 21 meV per atom above another structure of this formula, a measured one (COD 1532718) in space group Pnna.", "Without spin–orbit coupling, a wide gap in r²SCAN of an oxide of Bi is typically within about 10% of the measured edge of absorption."]}, "run_times": {"this_property": ["r²SCAN single point with band energies, 5 runs (12 atoms, 60 k-points): from 7 s (bands at 102 k-points) to 9 s (bands at 320 k-points) on 16 vCPUs (AMD EPYC), summing to 42 s.", "r²SCAN single point with band energies (12 atoms, 60 k-points, bands at 1 k-point): 7 s on 4 vCPUs (AMD EPYC).", "BoltzTraP2, band interpolation and Boltzmann transport (12 atoms, 3 bands, 614 irreducible k-points): 8 s on 4 vCPUs (AMD EPYC).", "Together these used 12 vCPU-minutes."]}}